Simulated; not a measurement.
{"material": "amorphous Hf₁O₁.₂₂N₀.₅₂ on monolayer WSe₂", "family": "amorphous insulators on monolayer channels", "design": {"channel": "WSe2", "host": "Hf", "guest": null, "share": 0.1, "nitrogen": 0.3}, "what": "one periodic stack of amorphous Hf₁O₁.₂₂N₀.₅₂ and monolayer WSe₂, with two interfaces", "formula": "Hf44W12H8N24O56Se24", "method": "A stack is periodic, with one perfect trigonal prismatic sheet of 12 formula units between the two faces of a film of the insulator. The film was melted and quenched alone by the learned potential PET-MAD, with every mass set to 25 u, and four hydrogens on each face, which extra anions balance (two H₂O in an oxide). Restraints kept it within 21 Å, the anions apart, and each hydrogen on an anion near its face. That potential, with D3's dispersion, laid the sheet on the film and set the stack's height. Then r²SCAN+rVV10 relaxed its atoms for up to about eight steps at Γ, and r²SCAN at one other k-point lined up the sheet and the film's middle by the potentials at their atoms. The insulator's edges are medians over 6 cells of the glass alone, which PET-MAD quenched and r²SCAN relaxed. They are from PBE0 with 1/ε∞ of exact exchange, in one snapshot of PET-MAD's zero-point and 300 K vibrations. The sheet is cut from the 2H crystal, as r²SCAN+rVV10 relaxes that. Its edges are the free sheet's in HSE06, each moved as spin–orbit coupling moves r²SCAN's. The code is our DFT code, but for the crystal, the spin–orbit shifts and the glass's ε∞, which are VASP's.", "check_against_measurements": {"summary": "This method failed its check, against 20 barriers for holes by photoemission on MoS₂ and WS₂ of one or more layers. A change of insulator was 1.31 eV off (root mean square), where 0.5 was allowed and predicting no change gives 1.28. The values were 1.0 eV off, and the worst, one each of TiO₂ and ZnO, 2.5 eV. Three changes of channel on silica were 0.95 eV off, against 0.57. Six conduction edges by internal photoemission were from 0.4 eV too low to 1.4 eV too high. These figures are from before hydrogen was tethered to the anions in the melt. The channel's gap, which the barrier for electrons subtracts, is unchecked, as are the density, the permittivity and the bonds.", "properties": {}}, "caveats": ["The barriers rest on the dipoles of the film's faces, which the potential and the assumed amount of hydrogen set, and the standard errors leave that out. The potential feels no long-range field, and nothing keeps a film unpolarised. So a stack's barriers are for the film's middle, between faces whose own can differ by 2 eV. An insulator that is grown on a sheet may meet it quite differently, and its screening of the sheet's gap isn't included.", "A stack has a gap if r²SCAN gives it over 0.3 eV at its one k-point. The others are averaged in, and the mean is unsound if they are the majority.", "By our own rule, a cell is partly crystallised if its cations' strongest Bragg peak is over half a perfect crystal's. Glassy ones have 0.15 to 0.4 of it, and some lie between.", "The hybrid's gaps of these glasses can miss those of real films by about 2 eV either way. Silica's is 9.9 eV against a measured 8.9 (Afanas'ev and Stesmans, 2000).", "The quick quench leaves defects in some films, such as molecules of water, or silicon with under four anions."], "this_stack": {"electron_barrier_ev": 1.563, "hole_barrier_ev": 0.982, "r2scan_gap_at_one_k_point_ev": 1.668}, "mean_of_all_stacks": {"electron_barrier_ev": 1.164, "hole_barrier_ev": 1.382, "percent_with_a_gap": 100.0}, "partly_crystallised": false, "strongest_bragg_peak_of_the_cations": 0.231, "closest_pair_across_without_hydrogen": {"atoms": "Se–O", "angstrom": 2.78}, "hydrogens_on_no_anion": 0, "oxygens_with_two_or_more_hydrogens": 0, "quench_ps": 14.7, "structure_from_learned_potential": {"lattice_angstrom": [[11.424, 0.0, 0.0], [-5.712, 9.894, 0.0], [0.0, 0.0, 22.603]], "sites_fractional": [["W", 0.1562, 0.6841, 0.0807], ["Se", 0.822, 0.35, 0.0086], ["Se", 0.8216, 0.3495, 0.1542], ["W", 0.3219, 0.0161, 0.0816], ["Se", 0.9888, 0.6817, 0.0071], ["Se", 0.9904, 0.6834, 0.1549], ["W", 0.1547, 0.1824, 0.081], ["Se", 0.8231, 0.85, 0.0074], ["Se", 0.826, 0.8514, 0.1533], ["W", 0.3234, 0.5157, 0.0805], ["Se", 0.9883, 0.1829, 0.0071], ["Se", 0.9886, 0.1842, 0.1547], ["W", 0.4883, 0.8493, 0.0812], ["Se", 0.1563, 0.5169, 0.0075], ["Se", 0.1581, 0.5178, 0.1536], ["W", 0.4872, 0.3486, 0.082], ["Se", 0.1565, 0.0163, 0.0072], ["Se", 0.1556, 0.0163, 0.1548], ["W", 0.6572, 0.6822, 0.0809], ["Se", 0.3222, 0.3486, 0.0071], ["Se", 0.3196, 0.3486, 0.1544], ["W", 0.8233, 0.0175, 0.0815], ["Se", 0.4909, 0.6836, 0.0073], ["Se", 0.4909, 0.683, 0.1535], ["W", 0.6536, 0.1834, 0.0819], ["Se", 0.323, 0.8506, 0.0074], ["Se", 0.322, 0.849, 0.155], ["W", 0.8231, 0.5172, 0.0817], ["Se", 0.4875, 0.1831, 0.0084], ["Se", 0.4873, 0.1827, 0.1559], ["W", 0.9909, 0.8492, 0.0806], ["Se", 0.6553, 0.5137, 0.0075], ["Se", 0.655, 0.5147, 0.1557], ["W", 0.9895, 0.3499, 0.0809], ["Se", 0.6552, 0.0175, 0.0095], ["Se", 0.6545, 0.0158, 0.1548], ["Hf", 0.064, 0.3777, 0.6022], ["O", 0.5927, 0.6546, 0.6134], ["N", 0.6252, 0.6616, 0.851], ["Hf", 0.5639, 0.2995, 0.6512], ["Hf", 0.4917, 0.8813, 0.7161], ["O", 0.2102, 0.3589, 0.3547], ["Hf", 0.0239, 0.0236, 0.7683], ["Hf", 0.8843, 0.3327, 0.469], ["O", 0.436, 0.9969, 0.4257], ["O", 0.434, 0.4509, 0.6974], ["Hf", 0.8703, 0.4937, 0.607], ["O", 0.0649, 0.6688, 0.7665], ["Hf", 0.5081, 0.1281, 0.5061], ["N", 0.7073, 0.5851, 0.4909], ["O", 0.0367, 0.8437, 0.3087], ["O", 0.392, 0.3067, 0.5989], ["Hf", 0.2605, 0.2625, 0.6711], ["O", 0.2013, 0.832, 0.6146], ["N", 0.165, 0.1347, 0.4242], ["O", 0.2977, 0.7549, 0.4917], ["O", 0.4661, 0.9331, 0.3188], ["O", 0.7296, 0.1787, 0.3199], ["O", 0.696, 0.5629, 0.7425], ["O", 0.6058, 0.0049, 0.5314], ["Hf", 0.6156, 0.4874, 0.3013], ["O", 0.8979, 0.9361, 0.8356], ["O", 0.9775, 0.6534, 0.5499], ["O", 0.1674, 0.9797, 0.7948], ["O", 0.4908, 0.8069, 0.6313], ["O", 0.9521, 0.1729, 0.4785], ["O", 0.7657, 0.9741, 0.2765], ["O", 0.6603, 0.187, 0.9071], ["O", 0.8529, 0.5694, 0.3105], ["O", 0.9115, 0.2118, 0.6509], ["O", 0.2812, 0.53, 0.5906], ["Hf", 0.6483, 0.4205, 0.4326], ["Hf", 0.246, 0.2131, 0.3221], ["O", 0.0961, 0.4193, 0.8641], ["O", 0.3233, 0.4909, 0.8022], ["Hf", 0.2723, 0.8705, 0.813], ["N", 0.7593, 0.3549, 0.6848], ["O", 0.1699, 0.7294, 0.8751], ["O", 0.1877, 0.795, 0.3817], ["O", 0.7694, 0.9822, 0.606], ["Hf", 0.7492, 0.7025, 0.6747], ["N", 0.5419, 0.7769, 0.3804], ["N", 0.4954, 0.307, 0.491], ["Hf", 0.5871, 0.0413, 0.8452], ["Hf", 0.6563, 0.7171, 0.4322], ["N", 0.5591, 0.1775, 0.5907], ["Hf", 0.3622, 0.7947, 0.4005], ["Hf", 0.9485, 0.9956, 0.4509], ["O", 0.905, 0.6489, 0.6755], ["O", 0.8804, 0.8216, 0.6081], ["O", 0.4059, 0.6549, 0.281], ["N", 0.4148, 0.0564, 0.8419], ["O", 0.881, 0.0377, 0.3761], ["Hf", 0.5006, 0.5096, 0.7849], ["Hf", 0.9103, 0.1707, 0.3109], ["O", 0.6855, 0.0016, 0.7723], ["Hf", 0.9667, 0.7037, 0.3828], ["N", 0.0408, 0.8352, 0.4626], ["Hf", 0.5647, 0.8374, 0.2968], ["Hf", 0.2311, 0.9914, 0.42], ["Hf", 0.1336, 0.3639, 0.7754], ["O", 0.6701, 0.2254, 0.4419], ["O", 0.3211, 0.8958, 0.7235], ["Hf", 0.1764, 0.8148, 0.5309], ["Hf", 0.8917, 0.9069, 0.3106], ["O", 0.1808, 0.387, 0.6875], ["O", 0.3976, 0.1976, 0.7061], ["Hf", 0.8474, 0.5141, 0.7438], ["O", 0.0877, 0.4336, 0.4991], ["O", 0.5717, 0.7216, 0.7318], ["N", 0.4137, 0.39, 0.2892], ["O", 0.6992, 0.7142, 0.2774], ["Hf", 0.9659, 0.0344, 0.6106], ["O", 0.4439, 0.8494, 0.8077], ["Hf", 0.3046, 0.5694, 0.5017], ["Hf", 0.3565, 0.1684, 0.7926], ["O", 0.8436, 0.8708, 0.7262], ["Hf", 0.6151, 0.8379, 0.5566], ["Hf", 0.8762, 0.7512, 0.5243], ["O", 0.9712, 0.4063, 0.767], ["N", 0.2943, 0.0263, 0.5085], ["N", 0.0539, 0.1083, 0.2883], ["N", 0.6285, 0.3355, 0.3429], ["O", 0.1401, 0.2341, 0.5941], ["O", 0.2857, 0.5867, 0.4086], ["N", 0.8483, 0.796, 0.3874], ["O", 0.955, 0.309, 0.3858], ["Hf", 0.81, 0.2053, 0.7326], ["Hf", 0.7174, 0.8506, 0.8023], ["N", 0.0499, 0.5267, 0.6409], ["Hf", 0.1294, 0.3075, 0.4364], ["O", 0.3054, 0.6719, 0.7074], ["N", 0.8361, 0.501, 0.8411], ["O", 0.683, 0.2219, 0.795], ["Hf", 0.4058, 0.603, 0.6616], ["Hf", 0.0332, 0.5567, 0.8426], ["O", 0.0903, 0.0654, 0.6793], ["O", 0.2088, 0.225, 0.7707], ["O", 0.3451, 0.1062, 0.3462], ["Hf", 0.3946, 0.5354, 0.3459], ["O", 0.9629, 0.1715, 0.7682], ["O", 0.6626, 0.9205, 0.8822], ["Hf", 0.8381, 0.3957, 0.3381], ["N", 0.8737, 0.4916, 0.4214], ["N", 0.4992, 0.3507, 0.8275], ["N", 0.9861, 0.3833, 0.2782], ["O", 0.6705, 0.4803, 0.606], ["O", 0.0536, 0.0245, 0.5363], ["Hf", 0.1561, 0.7105, 0.6829], ["Hf", 0.6596, 0.3319, 0.8594], ["N", 0.5735, 0.536, 0.3819], ["N", 0.2964, 0.3826, 0.4905], ["N", 0.7782, 0.8621, 0.4983], ["Hf", 0.718, 0.139, 0.6007], ["Hf", 0.5465, 0.1275, 0.3566], ["O", 0.6331, 0.073, 0.6824], ["Hf", 0.5329, 0.4901, 0.5419], ["Hf", 0.2634, 0.199, 0.5242], ["N", 0.5087, 0.6583, 0.5044], ["N", 0.8551, 0.3285, 0.5597], ["H", 0.7013, 0.7221, 0.2346], ["H", 0.0832, 0.4415, 0.2925], ["H", 0.114, 0.8651, 0.2845], ["H", 0.9861, 0.4044, 0.2346], ["H", 0.1745, 0.4516, 0.8894], ["H", 0.6979, 0.6431, 0.8671], ["H", 0.738, 0.9576, 0.909], ["H", 0.5737, 0.6676, 0.8866]]}, "structure_after_r2scan": {"lattice_angstrom": [[11.424, 0.0, 0.0], [-5.712, 9.894, 0.0], [0.0, 0.0, 22.603]], "sites_fractional": [["W", 0.1691, 0.7135, 0.0793], ["Se", 0.8355, 0.3795, 0.0061], ["Se", 0.8336, 0.3794, 0.1531], ["W", 0.336, 0.046, 0.0794], ["Se", 0.0026, 0.7122, 0.0049], ["Se", 0.0035, 0.7128, 0.154], ["W", 0.1685, 0.2125, 0.0801], ["Se", 0.8363, 0.8797, 0.0062], ["Se", 0.84, 0.8799, 0.1537], ["W", 0.3362, 0.5456, 0.0801], ["Se", 0.0011, 0.2116, 0.0062], ["Se", 0.0023, 0.2127, 0.1543], ["W", 0.5023, 0.8794, 0.0802], ["Se", 0.1693, 0.5459, 0.0063], ["Se", 0.17, 0.5474, 0.1535], ["W", 0.4989, 0.3775, 0.0805], ["Se", 0.1697, 0.0466, 0.0054], ["Se", 0.1702, 0.0458, 0.1537], ["W", 0.6703, 0.7129, 0.0801], ["Se", 0.3344, 0.3788, 0.0057], ["Se", 0.3334, 0.3789, 0.1546], ["W", 0.836, 0.0457, 0.0812], ["Se", 0.5031, 0.7126, 0.0063], ["Se", 0.5044, 0.7139, 0.1534], ["W", 0.6675, 0.2129, 0.0799], ["Se", 0.3368, 0.8797, 0.0052], ["Se", 0.3349, 0.8792, 0.1538], ["W", 0.837, 0.547, 0.0798], ["Se", 0.5017, 0.2139, 0.006], ["Se", 0.5007, 0.2116, 0.1544], ["W", 0.0041, 0.8788, 0.0793], ["Se", 0.6678, 0.5443, 0.0065], ["Se", 0.6679, 0.5427, 0.1538], ["W", 0.002, 0.3789, 0.08], ["Se", 0.6699, 0.0463, 0.0082], ["Se", 0.668, 0.0469, 0.1544], ["Hf", 0.0618, 0.3691, 0.6022], ["O", 0.5885, 0.6488, 0.6134], ["N", 0.6288, 0.6523, 0.851], ["Hf", 0.563, 0.2985, 0.6523], ["Hf", 0.4869, 0.8751, 0.7162], ["O", 0.2042, 0.3512, 0.3537], ["Hf", 0.0206, 0.0143, 0.769], ["Hf", 0.8813, 0.3275, 0.4692], ["O", 0.4326, 0.9877, 0.4261], ["O", 0.4326, 0.4427, 0.6973], ["Hf", 0.8697, 0.4859, 0.6072], ["O", 0.0667, 0.6606, 0.7687], ["Hf", 0.5039, 0.1201, 0.5069], ["N", 0.6993, 0.5744, 0.4919], ["O", 0.0312, 0.8358, 0.3085], ["O", 0.391, 0.303, 0.5995], ["Hf", 0.2572, 0.254, 0.6718], ["O", 0.1984, 0.8267, 0.6144], ["N", 0.1601, 0.1272, 0.4218], ["O", 0.2919, 0.7476, 0.4918], ["O", 0.4591, 0.9217, 0.3195], ["O", 0.7225, 0.1688, 0.3196], ["O", 0.6942, 0.5515, 0.7419], ["O", 0.5999, 0.999, 0.5331], ["Hf", 0.6107, 0.4776, 0.3028], ["O", 0.8944, 0.9307, 0.8364], ["O", 0.9735, 0.646, 0.5503], ["O", 0.1629, 0.969, 0.7956], ["O", 0.4878, 0.7997, 0.6325], ["O", 0.9488, 0.1643, 0.4788], ["O", 0.7603, 0.9663, 0.2754], ["O", 0.6543, 0.1778, 0.9077], ["O", 0.8493, 0.5605, 0.3104], ["O", 0.9103, 0.2035, 0.6518], ["O", 0.2799, 0.5218, 0.5906], ["Hf", 0.6396, 0.4104, 0.4341], ["Hf", 0.238, 0.2027, 0.3233], ["O", 0.0992, 0.4139, 0.8651], ["O", 0.322, 0.481, 0.8022], ["Hf", 0.2667, 0.8585, 0.8137], ["N", 0.7579, 0.3469, 0.6851], ["O", 0.1669, 0.7201, 0.8777], ["O", 0.1803, 0.7863, 0.3825], ["O", 0.7667, 0.9757, 0.6054], ["Hf", 0.7451, 0.6909, 0.6745], ["N", 0.5358, 0.7652, 0.3796], ["N", 0.4866, 0.2962, 0.4918], ["Hf", 0.5836, 0.0324, 0.8456], ["Hf", 0.6507, 0.7078, 0.4316], ["N", 0.5627, 0.1799, 0.591], ["Hf", 0.3551, 0.7866, 0.3997], ["Hf", 0.9438, 0.9869, 0.4519], ["O", 0.9101, 0.6434, 0.6775], ["O", 0.8769, 0.8137, 0.6093], ["O", 0.4017, 0.6462, 0.2794], ["N", 0.4102, 0.0462, 0.8417], ["O", 0.8777, 0.0295, 0.3757], ["Hf", 0.4991, 0.5008, 0.7848], ["Hf", 0.9015, 0.1604, 0.3112], ["O", 0.6823, 0.993, 0.7734], ["Hf", 0.9606, 0.6946, 0.3831], ["N", 0.0334, 0.8286, 0.4633], ["Hf", 0.5596, 0.8284, 0.2968], ["Hf", 0.2262, 0.9841, 0.4202], ["Hf", 0.1308, 0.3551, 0.776], ["O", 0.6649, 0.2182, 0.4431], ["O", 0.3172, 0.8888, 0.7235], ["Hf", 0.1715, 0.8084, 0.5311], ["Hf", 0.8868, 0.8981, 0.3102], ["O", 0.1802, 0.3804, 0.6887], ["O", 0.3946, 0.189, 0.7058], ["Hf", 0.8468, 0.5054, 0.7443], ["O", 0.084, 0.427, 0.4981], ["O", 0.5703, 0.7113, 0.7319], ["N", 0.4097, 0.3813, 0.2891], ["O", 0.6951, 0.7073, 0.2774], ["Hf", 0.9632, 0.0275, 0.6105], ["O", 0.4394, 0.8402, 0.8078], ["Hf", 0.2984, 0.5631, 0.5017], ["Hf", 0.3519, 0.1576, 0.7923], ["O", 0.841, 0.8584, 0.7279], ["Hf", 0.6109, 0.8317, 0.557], ["Hf", 0.8692, 0.7405, 0.5256], ["O", 0.9681, 0.3975, 0.7681], ["N", 0.2896, 0.0185, 0.5076], ["N", 0.0483, 0.1006, 0.287], ["N", 0.6249, 0.3269, 0.3436], ["O", 0.1394, 0.2276, 0.5954], ["O", 0.2804, 0.5797, 0.4082], ["N", 0.8422, 0.7866, 0.3866], ["O", 0.9476, 0.3005, 0.3862], ["Hf", 0.808, 0.1959, 0.7334], ["Hf", 0.7148, 0.8421, 0.8022], ["N", 0.05, 0.5206, 0.6408], ["Hf", 0.1239, 0.2994, 0.4355], ["O", 0.3013, 0.6654, 0.7076], ["N", 0.8332, 0.4923, 0.8423], ["O", 0.6816, 0.2145, 0.7956], ["Hf", 0.4006, 0.5948, 0.6628], ["Hf", 0.0309, 0.5483, 0.8441], ["O", 0.0856, 0.0566, 0.6799], ["O", 0.2049, 0.2153, 0.7714], ["O", 0.3408, 0.0972, 0.3459], ["Hf", 0.3884, 0.5265, 0.3447], ["O", 0.9597, 0.1631, 0.7687], ["O", 0.6541, 0.9081, 0.8832], ["Hf", 0.8333, 0.3875, 0.3387], ["N", 0.8682, 0.4845, 0.4222], ["N", 0.4957, 0.3401, 0.8259], ["N", 0.9807, 0.3727, 0.2778], ["O", 0.6743, 0.4848, 0.6099], ["O", 0.0516, 0.0203, 0.5364], ["Hf", 0.1506, 0.7046, 0.683], ["Hf", 0.6559, 0.3227, 0.8591], ["N", 0.5661, 0.5249, 0.3827], ["N", 0.2901, 0.375, 0.4897], ["N", 0.7736, 0.8522, 0.4988], ["Hf", 0.7156, 0.1333, 0.6016], ["Hf", 0.5399, 0.1179, 0.357], ["O", 0.631, 0.0646, 0.6829], ["Hf", 0.5285, 0.4894, 0.5442], ["Hf", 0.2644, 0.1973, 0.5247], ["N", 0.5035, 0.6509, 0.5051], ["N", 0.8592, 0.3229, 0.5611], ["H", 0.6921, 0.711, 0.2346], ["H", 0.0771, 0.4293, 0.2931], ["H", 0.11, 0.8563, 0.2856], ["H", 0.984, 0.3969, 0.2345], ["H", 0.1834, 0.4522, 0.8867], ["H", 0.7035, 0.6343, 0.8649], ["H", 0.729, 0.943, 0.9105], ["H", 0.5791, 0.6556, 0.8878]]}, "definitions": "The barrier for holes is the channel's valence edge less the insulator's, and that for electrons is the insulator's conduction edge less the channel's. By our own rule, the glass's valence edge passes over one filled level for every 20 anions, which in oxides usually puts it 0.2 to 0.7 eV under the highest, and with nitrogen can put it further. Its conduction edge passes over up to as many empty levels that are spread over fewer than ten atoms.", "run_times": ["r²SCAN and HSE06 on the channel in our DFT code, 2 runs (3 to 12 atoms): 24 to 45 s each on 16 vCPUs (AMD EPYC, Intel Xeon).", "melt, quench and vibrations of the glass with PET-MAD, 6 runs (104 atoms): 945 to 2,884 s each on 4 vCPUs (AMD EPYC, Intel Xeon).", "r²SCAN relaxation of the glass in our DFT code, 6 runs (104 atoms): 218 to 362 s each on 16 vCPUs (AMD EPYC, Intel Xeon).", "levels of the glass in our DFT code, once with HSE06 and twice with dielectric-dependent PBE0, 6 runs (104 atoms): 527 to 971 s each on 16 vCPUs (AMD EPYC, Intel Xeon).", "melt and quench of the film with PET-MAD, 16 runs (132 atoms): 1,892 to 2,523 s each on 4 vCPUs (AMD EPYC).", "relaxation of the sheet on the film with PET-MAD and D3, 16 runs (168 atoms): 308 to 618 s each on 4 vCPUs (AMD EPYC, Intel Xeon).", "r²SCAN+rVV10 relaxation of the stack in our DFT code, 16 runs (168 atoms): 92 to 351 s each on 16 vCPUs (AMD EPYC, Intel Xeon)."]}